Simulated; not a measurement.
{"formula": "Rh3CuGa2", "space_group": "P-3m1", "property": "optical response and colour of a metal", "method": {"name": "r²SCAN", "program": "dft", "known_error": "In our tests on 21 metals, its reflectance near 633 nm missed the measured one by 4 percentage points in the median, but by 19 to 28 in copper, TiN and AuAl₂, and in an earlier test by 38 in VN."}, "notes": ["The spectrum is that of independent particles, without local fields or spin–orbit coupling. The free electrons' damping isn't calculated, but taken as 0.1 eV. The transitions between bands are smeared by 0.1 eV, and their lifetimes, which would smooth peaks and dips, are left out.", "A reflectance is a flat surface's at normal incidence, and the colour is that of its mirror reflection in daylight. They and ε are means over polarisations. The film is free-standing and has that mean ε, and the sunlight is AM1.5G. The sphere is far smaller than the wavelength, and a value for a range is a mean over photon energy.", "The lowest plasmon is taken as the first energy at which ε₁ rises through zero with an ε₂ under 2, or under 5 if that zero is sharp. The strongest peak of energy loss can lie far higher. Over 8 eV ε₁ often grazes zero, so the plasmon can be many eV wide, and another zero could have counted. Its energy hasn't been tested against measurement."], "structure": {"cell": {"a": 4.203, "c": 5.177}, "sites": [["Rh", "1a", 0, 0, 0], ["Rh", "2d", "1/3", "2/3", 0.3228], ["Cu", "1b", 0, 0, 0.5], ["Ga", "2d", "1/3", "2/3", 0.8158]], "relaxed_in": "r²SCAN", "starting_structure": "a guess, made by putting other elements into another crystal's structure, and relaxing or resizing it with learned potentials"}, "values": {"unscreened_plasma_energy_of_free_electrons_eV": 5.44, "least_unscreened_plasma_energy_over_polarisations_eV": 4.6, "polarisation_of_plasmon_and_onset": "across c", "lowest_plasmon_eV": 14.46, "interband_onset_eV": null, "reflectance_percent": {"450 nm": 51, "550 nm": 51, "633 nm": 51, "650 nm": 52}, "permittivity_at_633_nm": {"ε1": 0.36, "ε2": 17}, "interband_ε2": {"0.5 eV": 26, "0.75 eV": 21, "1 eV": 25, "1.25 eV": 19, "1.5 eV": 19, "2 eV": 17, "3 eV": 12, "5 eV": 5.3}, "colour_CIELAB": {"L*": 77, "a*": -1, "b*": 1, "C*": 1}, "sunlight_absorbed_by_an_opaque_piece_percent": 42, "daylight_through_a_10_nm_film_percent": 25, "width_of_hyperbolic_range_eV": 0.0, "absorption_of_a_small_sphere_in_water_um2_per_um3": {"400 to 700 nm": 16, "700 to 1350 nm": 6.6}, "mean_interband_ε2_from_800_to_2500_nm": 21}, "ground_state": {"method": "r²SCAN", "program": "dft", "energy_above_hull_meV_per_atom": 0, "magnetic_order": "none"}, "notes_on_the_results": {"notes": ["The free electrons' plasma energy is 5.44 eV (5.8 across c and 4.6 along c). The plasmon is given for light polarised across c, where the crystal conducts best. That polarisation's ε₁ first rises through zero at 1.99 eV, but with an ε₂ of 16 that is too damped to count as a plasmon. The lowest zero that is sharp, or has little loss, is the plasmon at 14.46 eV.", "Up to 8 eV, the mean ε₂ of the transitions between bands has a local peak of 7.8 at 6.4 eV. For light polarised across c, the ε₂ of the transitions between bands is already over 1 at 0.3 eV, the lowest energy that is looked at, so no onset is given. A clear window, in which it stays under 1 just above the plasmon, is looked for only where the plasmon lies under 5 eV.", "At 633 nm, by axis, ε is −0.46 + 16i across c and 2.0 + 20i along c.", "Between 0.5 and 5 eV, a small sphere of it in water absorbs with its most prominent peak at 4.79 eV, where its cross-section for each volume is 62 μm² per μm³ and ε is 0.09 + 5.6i for the polarisation that absorbs most. The sphere's plasmon needs ε₁ near −3.5 and a small ε₂.", "From 1.55 eV to 1.99 eV, ε₁ is negative for one polarisation and positive for another, and that is the widest of several such stretches. But to count as hyperbolic it has to be larger in size than ε₂ in both, and no such range is 0.05 eV wide. Within that stretch it comes nearest at 1.89 eV, where ε is −1.2 + 17i across c and 1.4 + 19i along c."]}, "run_times": {"this_property": ["r²SCAN single point with independent-particle optics (6 atoms, 900 k-points, 90 bands, k·p interpolation between the k-points): 65 s on 4 vCPUs (AMD EPYC)."]}}